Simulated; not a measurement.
{"formula": "TaNbGaC", "space_group": "P-6m2", "property": "optical response and colour of a metal", "method": {"name": "r²SCAN", "program": "dft", "known_error": "In our tests on 21 metals, its reflectance near 633 nm missed the measured one by 4 percentage points in the median, but by 19 to 28 in copper, TiN and AuAl₂, and in an earlier test by 38 in VN."}, "notes": ["The spectrum is that of independent particles, without local fields or spin–orbit coupling. The free electrons' damping isn't calculated, but taken as 0.1 eV. The transitions between bands are smeared by 0.1 eV, and their lifetimes, which would smooth peaks and dips, are left out.", "A reflectance is a flat surface's at normal incidence, and the colour is that of its mirror reflection in daylight. They and ε are means over polarisations. The film is free-standing and has that mean ε, and the sunlight is AM1.5G. The sphere is far smaller than the wavelength, and a value for a range is a mean over photon energy. The dip is the lowest clear local minimum from 390 to 750 nm, and its place is only rough.", "The lowest plasmon is taken as the first energy at which ε₁ rises through zero with an ε₂ under 2, or under 5 if that zero is sharp. The strongest peak of energy loss can lie far higher. Over 8 eV ε₁ often grazes zero, so the plasmon can be many eV wide, and another zero could have counted. Its energy hasn't been tested against measurement."], "structure": {"cell": {"a": 3.122, "c": 13.564}, "sites": [["Ta", "2g", 0, 0, 0.3413], ["Nb", "2h", "1/3", "2/3", 0.1604], ["Ga", "1a", 0, 0, 0], ["Ga", "1d", "1/3", "2/3", 0.5], ["C", "2i", "2/3", "1/3", 0.2521]], "relaxed_in": "r²SCAN", "starting_structure": "a calculated one from the Open Quantum Materials Database"}, "values": {"unscreened_plasma_energy_of_free_electrons_eV": 4.73, "least_unscreened_plasma_energy_over_polarisations_eV": 2.76, "polarisation_of_plasmon_and_onset": "across c", "lowest_plasmon_eV": 20.91, "interband_onset_eV": null, "reflectance_percent": {"450 nm": 48, "550 nm": 46, "633 nm": 47, "650 nm": 47}, "permittivity_at_633_nm": {"ε1": 7.4, "ε2": 17}, "dip_in_reflectance": {"wavelength_nm": 560, "reflectance_percent": 46}, "interband_ε2": {"0.5 eV": 28, "0.75 eV": 27, "1 eV": 25, "1.25 eV": 23, "1.5 eV": 20, "2 eV": 16, "3 eV": 18, "5 eV": 10}, "colour_CIELAB": {"L*": 74, "a*": 1, "b*": -2, "C*": 2}, "sunlight_absorbed_by_an_opaque_piece_percent": 47, "daylight_through_a_10_nm_film_percent": 25, "width_of_hyperbolic_range_eV": 0.0, "absorption_of_a_small_sphere_in_water_um2_per_um3": {"400 to 700 nm": 11, "700 to 1350 nm": 5.9}, "mean_interband_ε2_from_800_to_2500_nm": 24}, "ground_state": {"method": "r²SCAN", "program": "dft", "energy_above_hull_meV_per_atom": 9, "magnetic_order": "none"}, "notes_on_the_results": {"notes": ["The free electrons' plasma energy is 4.73 eV (5.5 across c and 2.8 along c). The plasmon is given for light polarised across c, where the crystal conducts best. That polarisation's ε₁ first rises through zero at 1.70 eV, but with an ε₂ of 17 that is too damped to count as a plasmon. The lowest zero that is sharp, or has little loss, is the plasmon at 20.91 eV.", "Up to 8 eV, the mean ε₂ of the transitions between bands has local peaks of 19 at 3.2 eV and 14 at 5.5 eV. For light polarised across c, the ε₂ of the transitions between bands is already over 1 at 0.3 eV, the lowest energy that is looked at, so no onset is given. A clear window, in which it stays under 1 just above the plasmon, is looked for only where the plasmon lies under 5 eV.", "The absorption of a small sphere of it in water has no strong, clear peak between 0.5 and 5 eV, but rises to 38 μm² per μm³ by 5 eV. The sphere's plasmon needs ε₁ near −3.5 and a small ε₂.", "From 5.47 eV to 7.04 eV, ε₁ is negative for one polarisation and positive for another, and that is the widest of several such stretches. But to count as hyperbolic it has to be larger in size than ε₂ in both, and no such range is 0.05 eV wide. Within that stretch it comes nearest at 5.82 eV, where ε is −3.5 + 10i across c and 3.4 + 10i along c."]}, "run_times": {"this_property": ["r²SCAN single point with independent-particle optics (8 atoms, 784 k-points, 100 bands, k·p interpolation between the k-points): 75 s on 4 vCPUs (AMD EPYC)."]}}